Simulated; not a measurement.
{"formula": "CaC4O4", "space_group": "I4_1/amd", "property": "lattice thermal conductivity", "of": {"temperature_K": 600}, "method": {"name": "the phonons' Boltzmann equation with three-phonon, four-phonon and isotope scattering, and wave-like tunnelling between branches, on forces from r²SCAN", "program": "The DFT code, phono3py 4.13 and FourPhonon 1.3, with our own scripts for the force constants", "known_error": "In our tests near 300 K, some in PBEsol, crystals that were too anharmonic for this method or had imaginary modes came out at 0.3 to 4 times the measured value."}, "notes": ["The crystal is taken as perfectly ordered, and any mixing of its elements on one kind of site, as in a solid solution, would usually lower the conductivity, and greatly if their masses differ widely.", "An element's sites are numbered in the order in which the structure lists them.", "Wavevectors q are in the reciprocal axes of the conventional cell.", "The remaining notes are on the crystal's structure and ground state.", "The gap in r²SCAN is typically 20 to 30% too narrow, by our tests."], "caution": "Some of these results are doubtful; see the notes after them.", "structure": {"origin_choice": 2, "cell": {"a": 6.9, "c": 10.211}, "sites": [["Ca", "4a", 0, 0.75, 0.125], ["C", "8e", 0, 0.25, 0.1749], ["C", "8e", 0, 0.25, 0.3159], ["O", "16h", 0, 0.0901, 0.1162]], "relaxed_in": "r²SCAN", "starting_structure": "a calculated one from the Materials Project"}, "values": {"conductivity_W_per_m_K": null}, "ground_state": {"method": "r²SCAN", "program": "dft", "energy_above_hull_meV_per_atom": 352, "magnetic_order": "none"}, "notes_on_the_results": {"notes": ["The conductivity isn't settled, since at 600 K the calculated widths of its phonons are on average 58.6% of their frequencies, counting none as over 100%, and we trust this perturbation theory only up to 8%. Without four-phonon scattering, whose calculated rates are unsure once they are so high, the mean width would be 15.2%. The fitted force constants give no imaginary phonon.", "The solution itself came to 1.22 W/(m K), as a mean over directions. That and the figures below may be far off, and count as no values. In our tests, crystals that were too anharmonic mostly came out at 0.4 to 0.9 times their measured conductivities, but CuI at 4 times. The force constants were fitted to the forces in 66 randomly displaced supercells, with Born charges found by perturbation theory with r²SCAN.", "By direction, the solution came to 0.95 W/(m K) in the plane of a and b, and 1.77 along c.", "The heat capacity is 2.45 MJ/(m³ K). In displacements as large as classical thermal motion's, the cubic forces are 19% of the harmonic ones. The strongest bonds set that figure, which says little of a loosely held atom. Over all the modes, most of which carry little heat, the phonons' widths are on average 58.6% of their frequencies, and would be 15.2% without four-phonon scattering. Four-phonon collisions make 67% of the scattering of those that carry the heat.", "Half of the heat is carried by phonons below 67 cm⁻¹, and nine tenths below 288, in a spectrum that reaches 2275 and whose widest gap runs from 1654 to 2275. Half is carried by free paths of over 0.22 nm, in modes that hold 2.3% of the heat capacity. Half is carried by phonons that are faster than 3.0 km/s, and half by those that live longer than 0.07 ps. These medians follow whichever modes still carry the heat, so more scattering can raise them.", "By frequency, in steps of 50 cm⁻¹ from zero, the shares of the heat are 26, 35, 6, 15, 3, 8 and 3%, with 4% above 350. By branch, counted from the lowest at each wavevector, the first 6 carry 16, 25, 7, 5, 3 and 2%, and the other 48 together 40%.", "These are the 8 modes with the largest shares of the heat on this mesh of 490 wavevectors, each with its number of equivalent wavevectors, its frequency, speed and lifetime, and their joint share: branch 2 at q = (1/7, 0, 1/5), ×8, 48 cm⁻¹, 4.8 km/s, 0.47 ps, 5.5%; branch 2 at q = (1/7, 0, 0), ×4, 14 cm⁻¹, 2.1 km/s, 4.2 ps, 5.5%; branch 2 at q = (1/7, 1/7, 1/5), ×8, 49 cm⁻¹, 4.0 km/s, 0.53 ps, 3.9%; branch 1 at q = (2/7, 1/7, 2/5), ×16, 59 cm⁻¹, 5.2 km/s, 0.13 ps, 2.5%; branch 2 at q = (1/7, 1/7, 0), ×4, 46 cm⁻¹, 3.9 km/s, 0.60 ps, 2.3%; branch 1 at q = (1/7, 0, 1/5), ×8, 16 cm⁻¹, 1.6 km/s, 1.3 ps, 1.8%; branch 4 at q = (1/7, 0, 1/5), ×8, 67 cm⁻¹, 7.3 km/s, 0.06 ps, 1.6%; branch 1 at q = (3/7, 1/7, 2/5), ×16, 63 cm⁻¹, 4.3 km/s, 0.10 ps, 1.4%. The modes nearest Γ also stand for the longer waves that the mesh misses, so their shares, and those of the lowest frequencies, depend on the mesh. The four-phonon rates are sampled at random, so the lifetime and share of a mode that is scattered mostly that way can be far off.", "It would be 37% higher without four-phonon scattering, the same with one isotope of each element, and the same by relaxation times. Tunnelling between modes gives 93% of it, or 1.1 W/(m K), which is left out of the shares of the heat above. In grains of 100 nm, whose walls scatter every phonon, it is 1.22 W/(m K), or 100% as much. That includes 1.1 W/(m K) of tunnelling, which was calculated again with the walls' scattering added to the modes' widths. Of the heat in those grains, tunnelling aside, half is carried below 67 cm⁻¹ and nine tenths below 290, and the lowest three branches carry 48%. With tunnelling, the conductivity within such a grain is 0.95 W/(m K) along a, 0.95 along b and 1.77 along c. Tunnelling isn't calculated again for the mean values without four-phonon scattering and with one isotope of each element, but is held at 1.1 W/(m K).", "By the fitted force constants, the lowest optical mode at Γ is 62 cm⁻¹, moving the atoms mostly perpendicular to c, with 63% of its kinetic energy on O and 28% on Ca; and the lowest mode of the waves that double the cell, at the zone-boundary point q = (0, 0, 1), is 21 cm⁻¹, moving the atoms mostly perpendicular to c, with 63% of its kinetic energy on O, 26% on Ca and 10% on C (10% on C1). Under 40 cm⁻¹ the fit can be off by tens of cm⁻¹, and can hide a weak instability. A mode can be low because its atoms are heavy, so these shares needn't show which atom is held most loosely.", "At 600 K its phonons are strongly damped. Heat then also shifts their frequencies, which is left out, and can change the value by a third or more. The widths and the four-phonon share may be too high, and the conductivity too low, since the crystal has stiff bonds, with phonons up to 2275 cm⁻¹, and where such bonds swing, as in a molecular ion, this method can overstate four-phonon scattering.", "In its harmonic spectrum, by frozen waves, a mode at Γ or on the zone's boundary is too soft, beside the calculation's noise, to be sure of its frequency or that it's real."]}, "run_times": {"this_property": ["Drawing of randomly displaced supercells: 2 s on 4 vCPUs (AMD EPYC).", "r²SCAN single point, 34 runs: from 5 s (72 atoms, 4 k-points) to 15 s (90 atoms, 9 k-points) on 16 vCPUs (AMD EPYC), summing to 5.0 min.", "r²SCAN single point, 36 runs: from 9 s (72 atoms, 2 k-points) to 28 s (90 atoms, 2 k-points) on 4 vCPUs, summing to 10 min.", "r²SCAN DFPT permittivity and Born charges with their ground state (18 atoms, 75 k-points, further k-points of its own for the field's response): 24 s on 4 vCPUs (Intel Xeon Platinum 8488C).", "phono3py and FourPhonon, phonon Boltzmann transport with three-phonon scattering and randomly sampled four-phonon processes, after a fit of force constants to given forces (18 atoms, 490 three-phonon q-points): 3.0 min on 16 vCPUs (AMD EPYC).", "Together these used 2.8 vCPU-hours."]}}